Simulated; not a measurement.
{"formula": "Y2(CO3)2(C2O4)·2H2O", "space_group": "Cmcm", "property": "spin–orbit splittings at the band edges", "method": {"name": "r²SCAN with spin–orbit coupling", "program": "dft", "known_error": "In our tests on 11 semiconductors with no atom heavier than tellurium, r²SCAN's split-off energies were typically 5% under the measured ones (in Carrier and Wei, arXiv:cond-mat/0403409), while its gaps are usually too narrow, and its spin splittings have had only one test against measurement (Sakano et al., arXiv:1205.3005)."}, "notes": ["The bands, and so the gap, were made self-consistent with spin–orbit coupling, with no atom moved.", "The crystal has an inversion, which with time reversal keeps every level twofold, so no band's spins are split.", "The remaining notes are on the crystal's structure and ground state.", "The gap in r²SCAN+rVV10 is typically 20 to 30% too narrow, by our tests."], "structure": {"cell": {"a": 14.932, "b": 7.771, "c": 9.49}, "sites": [["Y", "8e", 0.2076, 0, 0], ["H", "16h", 0.1001, 0.3954, 0.0042], ["C", "8f", 0, 0.099, 0.0069], ["C", "8g", 0.2241, 0.807, 0.25], ["O", "8e", 0.3638, 0, 0], ["O", "8g", 0.1784, 0.9485, 0.25], ["O", "16h", 0.075, 0.171, 0.0118], ["O", "16h", 0.2468, 0.2548, 0.6309]], "relaxed_in": "r²SCAN+rVV10", "starting_structure": "a measured one from the Crystallography Open Database"}, "values": {"r²SCAN_gap_without_the_coupling_eV": 4.05, "r²SCAN_gap_with_the_coupling_eV": 4.05, "valence_top_at": "Γ", "conduction_bottom_at": "Γ", "valence_spin_splitting_meV": 0, "valence_spin_splitting_coefficient_α_eV_Å": 0, "conduction_spin_splitting_meV": 0, "conduction_spin_splitting_coefficient_α_eV_Å": 0}, "ground_state": {"method": "r²SCAN+rVV10", "program": "dft", "energy_above_hull_meV_per_atom": 4, "magnetic_order": "none"}, "notes_on_the_results": {"notes": ["Without the coupling, neither edge is a threefold level that lies clear of the other bands, so no split-off energy is given.", "The remaining notes are on the crystal's structure and ground state.", "The crystal's relaxation began in space group C222_1 with 44 atoms in the primitive cell, and ended within 0.03 Å of the higher symmetry of space group Cmcm."]}, "run_times": {"this_property": ["r²SCAN single point (44 atoms, 3×3×3 k-mesh): 26 s on 4 vCPUs (AMD EPYC).", "r²SCAN single point (44 atoms, 72 k-points): 16 s on 16 vCPUs (AMD EPYC).", "r²SCAN single point with band energies, 2 runs (44 atoms, 3×3×3 k-mesh): 14 s (bands at 10 k-points) and 26 s (bands at 49 k-points) on 16 vCPUs (AMD EPYC).", "r²SCAN+SOC single point with band energies (44 atoms, 3×3×3 k-mesh, with a search for the band edges over many further k-points): 32 s on 16 vCPUs (AMD EPYC).", "Together these used 25 vCPU-minutes."]}}